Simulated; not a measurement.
{"formula": "SrAgSF", "space_group": "P4/nmm", "property": "point defect", "of": {"defect": "Ag on Sr's site"}, "method": {"name": "HSE06 supercell at one k-point, with the atoms held where r²SCAN left them after a search in PBEsol, and corrected for its size", "program": "VASP 6.6.1, with our DFT code for the band gap and the permittivities, and pydefect 0.10.1 for the correction", "known_error": "This sort of defect wasn't checked systematically, but donors' levels deeper than 0.1 eV were 0.3 eV from measured ones on average, and anion vacancies' 0.5 eV."}, "notes": ["Charges from +1 to −3 were calculated, in a supercell of 64 atoms whose images lie 11.5 Å apart. There, at one mean-value k-point, away from Γ, VASP relaxed twelve defect structures with PBEsol, and then, with r²SCAN, the best at each charge that the defect held. A relaxation stops, often at its first step in the second functional, once it is predicted to gain under 4 meV more in the first or 8 meV in the second, and that gain is counted. One that runs out of steps may have up to 50 meV left. The size correction (after Kumagai and Oba) uses a static permittivity of 11 to 26 by axis.", "Where Ag has a partly filled d or f shell, its levels are less sure, since its structures and spins come from semilocal functionals, and a hybrid too can misplace such a shell.", "Only the nearest neighbours are listed, so longer bonds may be left out.", "A shallow level's depth isn't the hybrid's own, since the model takes its mass and permittivity from the study in r²SCAN.", "The remaining notes are on the crystal's structure and ground state.", "r²SCAN puts Cu's and Ag's filled d levels too high, so such a compound's gap is typically 0.6 to 1.1 eV too narrow, and can close."], "caution": "Some of these results are doubtful; see the notes after them.", "values": {"host_band_gap_eV": 2.32, "stable_charges": [0, -1], "transition_levels": [{"charges": "0/-1", "above_valence_band_eV": 0.05, "below_conduction_band_eV": 2.27, "kind": "shallow acceptor"}]}, "structure": {"origin_choice": 2, "cell": {"a": 4.066, "c": 9.117}, "sites": [["Ag", "2a", 0.75, 0.25, 0], ["Sr", "2c", 0.25, 0.25, 0.345], ["S", "2c", 0.25, 0.25, 0.8067], ["F", "2b", 0.75, 0.25, 0.5]], "relaxed_in": "r²SCAN", "starting_structure": "a calculated one from the Materials Project"}, "ground_state": {"method": "r²SCAN", "program": "our DFT code", "energy_above_hull_meV_per_atom": 0, "magnetic_order": "none"}, "notes_on_the_results": {"notes": ["The perfect crystal gains by a distortion that a defect or a carrier set off in another calculation, so it is probably unstable at 0 K, and these numbers are for the undistorted form.", "VASP then ran HSE06 on two of the defect's structures and on the perfect cell, with the atoms held. Those are the states that were stable in r²SCAN or might become so, with any other spin that lay lowest in PBEsol but that neither of the two could hold, and the hybrid hasn't tested any other charge. The valence-band top is the perfect cell's highest level, moved by r²SCAN's step from its k-point to the true top, and the gap of 2.3 eV is HSE06's by our DFT code.", "As the Fermi level rises through the gap, the defect's charge goes from 0 to −1. (0/−1) is shallow: no deeper state of its hole was found, and a hydrogen-like model with a calculated band mass of 1.4 free-electron masses binds it by roughly 0.049 eV. No positive state was found to be stable in the gap.", "Counting from the valence-band top, the study from r²SCAN's energies, in the same gap, has (0/−1) shallow, about 0.049 eV from the valence-band top by a hydrogen-like model.", "At a charge of −1, it has 4 S at 2.91 to 2.94 Å, 4 Ag at 3.07 Å and 4 F at 3.15 Å, where Sr had 4 F at 2.48 Å and 4 S at 3.19 Å, and lies 0.9 Å off the site.", "In HSE06 some of the charge is in a band at a charge of 0, so that state is left out.", "These further numbers aren't settled. A state at a charge of 0 isn't counted, since some of the charge is in a band. If it is counted, then by HSE06's own states, at 0 and −1, (0/−1) lies 0.21 eV above the valence-band top. The energy of so spread a hole depends on the cell. At its one k-point, the perfect crystal's highest filled level lies 0.05 eV below the valence-band top, and the hole gains up to 0.11 eV by exchange with itself.", "Another form of this crystal is 3 meV per atom lower, so this one may be unstable to a distortion that this supercell can't hold."]}, "run_times": {"this_property": ["Our DFT code, r²SCAN single point (8 atoms, 64 k-points): 5 s on 4 vCPUs (AMD EPYC).", "Our DFT code, HSE06 single point (8 atoms, 64 k-points): 16 s on 16 vCPUs (AMD EPYC).", "Our DFT code, r²SCAN single point with band energies (8 atoms, 128 k-points, bands at 4 k-points): 7 s on 4 vCPUs (AMD EPYC).", "Our DFT code, r²SCAN DFPT Γ-point phonons, permittivity and Born charges with their ground state (8 atoms, 100 k-points, further k-points of its own for the field's response): 27 s on 16 vCPUs (AMD EPYC).", "Our DFT code, r²SCAN DFPT Γ-point phonons with their ground state (8 atoms, 384 k-points): 41 s on 16 vCPUs (AMD EPYC).", "pydefect, finite-size charge corrections, 13 runs: 2 to 3 s each on 4 vCPUs (AMD EPYC), summing to 35 s.", "Its runs, timed or not, include those on the perfect crystal, and the semilocal search for the defect's structures."]}}